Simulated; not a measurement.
{"formula": "Cu2MnGa", "space_group": "Fm-3m", "property": "relaxed structure and formation energy", "method": {"name": "r²SCAN", "program": "dft", "known_error": "On magnetic metals in our tests, it missed measured formation enthalpies by 0.08 eV per atom and volumes by 2% on average. Its competing phases and elements may have used any of our builds. Put on one zero, their energies agreed within 0.13 meV per atom in nine of ten, but about one magnetic run in fifty ended in another state."}, "notes": ["The hull is built from a list of measured and predicted phases of these elements, in the same method. Most of those were relaxed by a learned potential and then loosely by DFT, which in a few left the potential's cell as it was.", "In our tests the cohesive energies of 22 transition metals missed by 0.4 eV per atom on average, and a compound carries its elements' errors in proportion.", "The states at the Fermi level are averaged over about 0.1 eV.", "Our list of phases has no other structure of this formula, so none was compared.", "r²SCAN can give a metal moments that are too large, or that the real one lacks, and can choose the wrong order."], "structure": {"cell": {"a": 5.914}, "sites": [["Cu", "8c", 0.25, 0.25, 0.25], ["Mn", "4a", 0, 0, 0], ["Ga", "4b", 0.5, 0.5, 0.5]], "relaxed_in": "r²SCAN", "before_relaxation": {"source": "a calculated one from the Alexandria database", "space_group": "I4/mmm", "cell": {"a": 3.992, "c": 6.604}, "sites": [["Cu", "4d", 0, 0.5, 0.25], ["Mn", "2a", 0, 0, 0], ["Ga", "2b", 0, 0, 0.5]]}}, "values": {"formation_energy_eV_per_atom": -0.139, "energy_above_hull_meV_per_atom": 25, "cohesive_energy_eV_per_atom": 3.6, "band_gap_eV": 0.0, "states_at_fermi_level_per_eV_per_atom": 0.31, "unenhanced_sommerfeld_coefficient_mJ_per_K2_per_mol_of_atoms": 0.72, "density_g_per_cm3": 8.09, "volume_Å3_per_atom": 12.93, "magnetic_order": "ferromagnetic", "kind_of_order_is_decided_in_this_method": true, "net_moment_μB_per_formula_unit": 3.89, "dimensions_of_bonding": 3, "is_polar": false, "nearest_neighbours_Å": {"Cu–Ga": 2.56, "Cu–Mn": 2.56}, "neighbours": {"Cu": "4 Ga at 2.56 Å, 4 Mn at 2.56 Å and 6 Cu at 2.96 Å", "Mn": "8 Cu at 2.56 Å and 6 Ga at 2.96 Å", "Ga": "8 Cu at 2.56 Å and 6 Mn at 2.96 Å"}, "lowest_mixture_of_other_formulas": [{"formula": "Mn2Cu3Ga", "space_group": "R-3m", "share_of_atoms": 0.462, "formation_energy_eV_per_atom": -0.174, "structure_is_from": "the Materials Project"}, {"formula": "MnCuGa", "space_group": "P6_3/mmc", "share_of_atoms": 0.288, "formation_energy_eV_per_atom": -0.19, "structure_is_from": "Alexandria"}, {"formula": "Cu9Ga4", "space_group": "P-43m", "share_of_atoms": 0.25, "formation_energy_eV_per_atom": -0.118, "structure_is_from": "the Materials Project"}], "energy_above_that_mixture_meV_per_atom": 25}, "notes_on_the_results": {"notes": ["DFT reaches this structure both by itself and after a learned potential has taken the relaxation's first steps. No distortion of lower symmetry was looked for, except any that an order of spins or orbitals brings, so the crystal may be unstable against one.", "The crystal's relaxation began in space group I4/mmm with 4 atoms in the primitive cell, and ended within 0.03 Å of the higher symmetry of space group Fm-3m.", "The formation energy is relative to fcc Cu, antiferromagnetic δ-Mn (lower in r²SCAN than its usual form) and α-Ga."]}, "run_times": {"relaxation_and_ground_state": ["The learned potential PET-OMat, first guess at the structure, which DFT may not use (4 atoms): 7 s on 4 vCPUs (Intel Xeon).", "r²SCAN single point, 14 runs (spin-polarised): from 5 s (4 atoms, 200 k-points) to 27 s (8 atoms, 864 k-points) on 4 vCPUs (Intel Xeon), summing to 3.0 min.", "r²SCAN single point, 7 runs (spin-polarised): from 6 s (8 atoms, 500 k-points, light settings) to 59 s (16 atoms, 256 k-points, light settings) on 16 vCPUs, summing to 2.8 min.", "r²SCAN relaxation, 3 runs (4 atoms, spin-polarised): from 12 s (7×7×7 k-mesh, 4 steps) to 21 s (9×9×9 k-mesh, 6 steps) on 4 vCPUs (Intel Xeon), summing to 50 s.", "r²SCAN relaxation, 7 runs (spin-polarised): from 10 s (8 atoms, 392 k-points, 6 steps) to 53 s (8 atoms, 864 k-points, 6 steps) on 16 vCPUs, summing to 2.5 min.", "r²SCAN single point with band energies (4 atoms, 16×16×16 k-mesh, bands at 349 k-points, spin-polarised): 14 s on 16 vCPUs (Intel Xeon).", "Together these used 1.7 vCPU-hours."]}}